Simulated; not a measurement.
{"formula": "K2NaTlBr6", "space_group": "P2_1/c", "property": "electric field gradients and quadrupole couplings", "method": {"name": "r²SCAN+rVV10", "program": "dft", "known_error": "In our tests on 74 crystals, 83 quadrupole couplings of various elements lay typically 10% from the measured ones, and within 25% four times in five, though small ones can be far off."}, "notes": ["The gradients are for atoms at rest. Vzz is the tensor's principal value of largest size. A coupling is the size of eQVzz/h, for the isotope's tabulated quadrupole moment Q (Stone, IAEA, INDC(NDS)-0833, 2021). A site's number counts its element's sites in the structure's order.", "Spin–orbit coupling is left out, which can move the gradients at and beside Tl. In our tests it moved some heavy elements' by next to nothing, and Bi's in Bi₂Se₃ by over half.", "We haven't compared a gradient at Tl with measurement, so the known error doesn't cover it.", "The remaining notes are on the crystal's structure and ground state.", "The gap of a halide in r²SCAN+rVV10 is typically 25 to 35% too narrow, by our tests."], "structure": {"cell": {"a": 7.364, "b": 7.954, "c": 12.967, "beta": 124.06}, "sites": [["K", "4e", 0.2152, 0.0923, 0.7508], ["Na", "2a", 0, 0, 0], ["Tl", "2d", 0.5, 0, 0.5], ["Br", "4e", 0.1371, 0.1817, 0.4473], ["Br", "4e", 0.2727, 0.6988, 0.4487], ["Br", "4e", 0.367, 0.0218, 0.256]], "relaxed_in": "r²SCAN+rVV10", "starting_structure": "a calculated one from the Alexandria database"}, "values": {"sites": {"K": {"Vzz_1e21_V_per_m2": -0.66, "asymmetry": 0.32, "isotope": "39K", "quadrupole_coupling_size_MHz": 0.959, "highest_NQR_line_MHz": 0.488}, "Na": {"Vzz_1e21_V_per_m2": 0.194, "asymmetry": 0.48, "isotope": "23Na", "quadrupole_coupling_size_MHz": 0.488, "highest_NQR_line_MHz": 0.253}, "Tl": {"Vzz_1e21_V_per_m2": 3.31, "asymmetry": 0.62}, "Br1": {"Vzz_1e21_V_per_m2": 28.4, "asymmetry": 0.02, "Vzz_axis": "towards a neighbouring Tl", "isotope": "79Br", "quadrupole_coupling_size_MHz": 212, "highest_NQR_line_MHz": 106}, "Br2": {"Vzz_1e21_V_per_m2": 27.8, "asymmetry": 0.07, "Vzz_axis": "towards a neighbouring Tl", "isotope": "79Br", "quadrupole_coupling_size_MHz": 208, "highest_NQR_line_MHz": 104}, "Br3": {"Vzz_1e21_V_per_m2": 30.0, "asymmetry": 0.15, "Vzz_axis": "towards a neighbouring Tl", "isotope": "79Br", "quadrupole_coupling_size_MHz": 224, "highest_NQR_line_MHz": 112}}}, "ground_state": {"method": "r²SCAN+rVV10", "program": "dft", "energy_above_hull_meV_per_atom": 0, "magnetic_order": "none"}, "notes_on_the_results": {"notes": ["By Löwdin's projections, Br1's p orbital along the axis of Vzz holds 1.65 electrons, and the two across it 1.93 each on average; Br2's p orbital along the axis of Vzz holds 1.67 electrons, and the two across it 1.94 each on average; Br3's p orbital along the axis of Vzz holds 1.64 electrons, and the two across it 1.94 each on average. These counts move charge from anions to cations, so they compare only between sites with like neighbours, and to about 0.03 electron. In our tests such counts followed large changes of a gradient, but not always those of about 10%."]}, "run_times": {"this_property": ["r²SCAN+rVV10 single point with electric field gradients (20 atoms, 72 k-points): 14 s on 16 vCPUs (Intel Xeon).", "r²SCAN+rVV10 single point (20 atoms, 72 k-points): 19 s on 16 vCPUs (Intel Xeon).", "Together these used 8.8 vCPU-minutes."]}}